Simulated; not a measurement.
{"formula": "FeNi4Ru", "space_group": "P-1", "property": "relaxed structure and formation energy", "method": {"name": "r²SCAN", "program": "dft", "known_error": "On magnetic metals in our tests, it missed measured formation enthalpies by 0.08 eV per atom and volumes by 2% on average. Its competing phases and elements may have used any of our builds. Put on one zero, their energies agreed within 0.13 meV per atom in nine of ten, but about one magnetic run in fifty ended in another state."}, "notes": ["A learned potential took the relaxation's first steps, and DFT finished it. No distortion of lower symmetry was looked for, except any that an order of spins or orbitals brings, so the crystal may be unstable against one.", "The hull is built from a list of measured and predicted phases of these elements, in the same method. Most of those were relaxed by a learned potential and then loosely by DFT, which in a few left the potential's cell as it was.", "In our tests the cohesive energies of 22 transition metals missed by 0.4 eV per atom on average, and a compound carries its elements' errors in proportion.", "The states at the Fermi level are averaged over about 0.1 eV.", "A label such as Ni1 counts that element's sites, in the structure's order.", "The formation energy is relative to ferromagnetic bcc Fe, ferromagnetic fcc Ni and hcp Ru.", "Our list of phases has no other structure of this formula, so none was compared.", "r²SCAN puts the magnetic metals Cr, Fe and Co too low in energy beside many of their compounds, so one that has been made can seem unstable, most of all where that element is among its competing phases. In our tests, the formation energies of CoSb, Co₂P, Zr₂Co, HfCo₂, FeGe, FeSi and Cr₃Si lay about 0.1 to 0.2 eV per atom above measured ones, but those of Pt's alloys with Cr or Fe (CrPt₃, FePt, FePt₃ and Fe₃Pt) lay about as far below.", "r²SCAN can give a metal moments that are too large, or that the real one lacks, and can choose the wrong order."], "values": {"formation_energy_eV_per_atom": 0.017, "energy_above_hull_meV_per_atom": 105, "cohesive_energy_eV_per_atom": 4.91, "band_gap_eV": 0.0, "states_at_fermi_level_per_eV_per_atom": 0.93, "unenhanced_sommerfeld_coefficient_mJ_per_K2_per_mol_of_atoms": 2.19, "density_g_per_cm3": 9.52, "volume_Å3_per_atom": 11.39, "magnetic_order": "ferromagnetic", "kind_of_order_is_decided_in_this_method": true, "net_moment_μB_per_formula_unit": 6.4, "dimensions_of_bonding": 3, "is_polar": false, "nearest_neighbours_Å": {"Fe–Ni": 2.45, "Ni–Ni": 2.45, "Ru–Ru": 2.46}, "neighbours": {"Fe": "10 Ni at 2.45 to 2.57 Å, 1 Fe at 2.62 Å and 1 Ru at 2.62 Å [cuboctahedron]", "Ni1": "2 Fe at 2.45 and 2.46 Å, 8 Ni at 2.47 to 2.59 Å and 2 Ru at 2.55 and 2.56 Å [cuboctahedron]", "Ni2": "3 Fe (1 at 2.45, 1 at 2.49 and 1 at 2.53 Å), 6 Ni at 2.45 to 2.63 Å and 3 Ru (1 at 2.55, 1 at 2.59 and 1 at 2.61 Å) [cuboctahedron]", "Ni3": "8 Ni at 2.49 to 2.63 Å, 1 Fe at 2.51 Å and 3 Ru (1 at 2.53 and 2 at 2.54 Å) [cuboctahedron]", "Ni4": "7 Ni at 2.45 to 2.54 Å, 4 Fe at 2.49 to 2.57 Å and 1 Ru at 2.53 Å [cuboctahedron]", "Ru": "2 Ru at 2.46 and 2.49 Å, 9 Ni at 2.53 to 2.61 Å and 1 Fe at 2.62 Å [cuboctahedron]"}, "lowest_mixture_of_other_formulas": [{"formula": "FeNi3", "space_group": "Pm-3m", "share_of_atoms": 0.533, "formation_energy_eV_per_atom": -0.13, "structure_is_from": "the Materials Project"}, {"formula": "FeNi8", "space_group": "I4/mmm", "share_of_atoms": 0.3, "formation_energy_eV_per_atom": -0.06, "structure_is_from": "Alexandria"}, {"formula": "Ru", "share_of_atoms": 0.167}], "energy_above_that_mixture_meV_per_atom": 105}, "structure": {"cell": {"a": 4.38, "b": 5.061, "c": 6.661, "alpha": 100.6, "beta": 96.45, "gamma": 106.96}, "sites": [["Fe", "2i", 0.2395, 0.2818, 0.4211], ["Ni", "2i", 0.2491, 0.1158, 0.7456], ["Ni", "2i", 0.2516, 0.6254, 0.7368], ["Ni", "2i", 0.2501, 0.9655, 0.0861], ["Ni", "2i", 0.2545, 0.7915, 0.413], ["Ru", "2i", 0.2484, 0.4617, 0.0763]], "relaxed_in": "r²SCAN", "before_relaxation": {"source": "a calculated one from the Alexandria database", "space_group": "P-1", "cell": {"a": 4.424, "b": 5.093, "c": 6.703, "alpha": 100.54, "beta": 96.5, "gamma": 107.21}, "sites": [["Fe", "2i", 0.2444, 0.2844, 0.4197], ["Ni", "2i", 0.2458, 0.1182, 0.7456], ["Ni", "2i", 0.2486, 0.6234, 0.736], ["Ni", "2i", 0.252, 0.9645, 0.0853], ["Ni", "2i", 0.2537, 0.7918, 0.4147], ["Ru", "2i", 0.2494, 0.4596, 0.0789]]}}, "run_times": {"relaxation_and_ground_state": ["The learned potential PET-OMat, first guess at the structure, which DFT may not use (12 atoms): 9 s on 4 vCPUs (AMD EPYC).", "r²SCAN single point (12 atoms, 72 k-points, spin-polarised): 50 s on 4 vCPUs (Intel Xeon).", "r²SCAN single point, 27 runs: from 12 s (12 atoms, 336 k-points, light settings) to 2.9 min (24 atoms, 189 k-points, spin-polarised, light settings) on 16 vCPUs, summing to 30 min.", "r²SCAN relaxation, 3 runs (spin-polarised): from 41 s (12 atoms, 315 k-points, 5 steps) to 2.3 min (24 atoms, 160 k-points, 5 steps) on 16 vCPUs (Intel Xeon), summing to 4.5 min.", "r²SCAN single point with band energies, 3 runs (12 atoms, 693 k-points, spin-polarised): from 87 s (bands at 276 k-points) to 1.9 min (bands at 275 k-points) on 16 vCPUs (Intel Xeon), summing to 5.1 min.", "Together these used 11 vCPU-hours."]}}